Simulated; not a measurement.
{"formula": "HoOs2", "space_group": "P6_3/mmc", "property": "Bader charges", "method": {"name": "r²SCAN, with Bader's analysis of the density", "program": "our DFT code", "known_error": "In our tests on ten compounds of lanthanides with 4f in the core, our DFT code's charge on the lanthanide was 0.03 to 0.08 e higher than VASP's, and no other element's differed by more."}, "notes": ["A Bader charge is not an oxidation state: in a salt it's usually smaller, and in an alloy it also counts how the atoms share the space.", "Our own script averages the atoms' charges, and gives any maximum of the density on a bond between two like atoms of a non-metal or metalloid to those atoms.", "Electrons between the atoms, as in an electride, count as an atom's unless the density has a maximum there.", "The values leave out spin–orbit coupling.", "The remaining notes are on the crystal's structure and ground state.", "Ho is calculated as trivalent, with its 4f electrons held in the core, so their moment and levels are left out. Its PAW file is pslibrary's, regenerated with an added f projector that was set by agreement with VASP.", "The ground state's values with spin–orbit coupling are our DFT code's without it, plus the changes that VASP finds in r²SCAN, since our DFT code can't add it with our PAW files that hold 4f electrons in the core."], "caution": "The crystal's structure or ground state is in some doubt; see the notes after the results.", "structure": {"cell": {"a": 5.255, "c": 8.858}, "sites": [["Ho", "4f", "1/3", "2/3", 0.0656], ["Os", "2a", 0, 0, 0], ["Os", "6h", 0.8285, 0.657, 0.25]], "relaxed_in": "r²SCAN", "starting_structure": "a calculated one from the Materials Project"}, "values": {"mean_charges_e": {"Ho": 1.58, "Os": -0.79}, "mean_basin_volumes_Å3": {"Ho": 14.3, "Os": 19.3}}, "ground_state": {"method": "r²SCAN", "program": "our DFT code", "energy_above_hull_meV_per_atom": 0, "magnetic_order_without_4f_moments": "none"}, "notes_on_the_results": {"notes": ["The remaining notes are on the crystal's structure and ground state.", "Learned potentials relaxed some other structures of this formula and put them higher, and DFT didn't calculate them, so one may still be lower."]}, "run_times": {"this_property": ["Our DFT code, r²SCAN single point with Bader charges (12 atoms, 600 k-points): 40 s on 4 vCPUs (AMD EPYC)."]}}